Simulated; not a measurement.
{"formula": "BaCo2In9", "space_group": "P6/mmm", "property": "relaxed structure and formation energy", "method": {"name": "r²SCAN", "program": "dft", "known_error": "On alloys and other crystals with few anions or none in our tests, it missed measured formation enthalpies by 0.05 eV per atom and volumes by 1.5% on average. Its competing phases and elements may have used any of our builds. Put on one zero, their energies agreed within 0.13 meV per atom in nine of ten, but about one magnetic run in fifty ended in another state."}, "notes": ["A learned potential took the relaxation's first steps, and DFT finished it. No distortion of lower symmetry was looked for, except any that an order of spins or orbitals brings, so the crystal may be unstable against one.", "The hull is built from a list of measured and predicted phases of these elements, in the same method. Most of those were relaxed by a learned potential and then loosely by DFT, which in a few left the potential's cell as it was.", "In our tests the cohesive energies of 22 transition metals missed by 0.4 eV per atom on average, and a compound carries its elements' errors in proportion.", "The states at the Fermi level are averaged over about 0.1 eV.", "A label such as In1 counts that element's sites, in the structure's order.", "Our list of phases has no other structure of this formula, so none was compared.", "r²SCAN puts the magnetic metals Cr, Fe and Co too low in energy beside many of their compounds, so one that has been made can seem unstable, most of all where that element is among its competing phases. In our tests, the formation energies of CoSb, Co₂P, Zr₂Co, HfCo₂, FeGe, FeSi and Cr₃Si lay about 0.1 to 0.2 eV per atom above measured ones, but those of Pt's alloys with Cr or Fe (CrPt₃, FePt, FePt₃ and Fe₃Pt) lay about as far below."], "structure": {"cell": {"a": 8.693, "c": 4.307}, "sites": [["Ba", "1a", 0, 0, 0], ["Co", "2c", "1/3", "2/3", 0], ["In", "3f", 0.5, 0, 0], ["In", "6m", 0.2105, 0.421, 0.5]], "relaxed_in": "r²SCAN", "before_relaxation": {"source": "a calculated one, made by putting other elements into a structure from the Materials Project or the Crystallography Open Database and relaxing it with the learned potential PET-OMat", "space_group": "P6/mmm", "cell": {"a": 8.752, "c": 4.412}, "sites": [["Ba", "1a", 0, 0, 0], ["Co", "2c", "1/3", "2/3", 0], ["In", "3f", 0.5, 0, 0], ["In", "6m", 0.2102, 0.4204, 0.5]]}}, "values": {"formation_energy_eV_per_atom": -0.205, "energy_above_hull_meV_per_atom": 15, "cohesive_energy_eV_per_atom": 2.96, "band_gap_eV": 0.0, "states_at_fermi_level_per_eV_per_atom": 0.18, "unenhanced_sommerfeld_coefficient_mJ_per_K2_per_mol_of_atoms": 0.42, "density_g_per_cm3": 7.59, "volume_Å3_per_atom": 23.49, "magnetic_order": "none", "dimensions_of_bonding": 3, "is_polar": false, "nearest_neighbours_Å": {"Co–In": 2.51, "Ba–In": 3.83}, "neighbours": {"Ba": "12 In at 3.83 Å and 2 Ba at 4.31 Å", "Co": "9 In (3 at 2.51 and 6 at 2.84 Å)", "In1": "2 Co at 2.51 Å (180° apart) and 8 In at 3.12 Å", "In2": "2 Co at 2.84 Å, 8 In (4 at 3.12, 2 at 3.17 and 2 at 3.20 Å) and 2 Ba at 3.83 Å"}, "lowest_mixture_of_other_formulas": [{"formula": "CoIn3", "space_group": "P4_2/mnm", "share_of_atoms": 0.556, "formation_energy_eV_per_atom": -0.011, "structure_is_from": "the Materials Project"}, {"formula": "BaIn4", "space_group": "I4/mmm", "share_of_atoms": 0.417, "formation_energy_eV_per_atom": -0.513, "structure_is_from": "the Materials Project"}, {"formula": "Co", "share_of_atoms": 0.028}], "energy_above_that_mixture_meV_per_atom": 15}, "notes_on_the_results": {"notes": ["The formation energy is relative to bcc Ba, ferromagnetic fcc Co (lower in r²SCAN than its usual form) and tetragonal In.", "The relaxed crystal is itself among the listed phases, one built by analogy with a form of BaIr₂In₉.", "No lower state came from starting with parallel or opposed spins."]}, "run_times": {"relaxation_and_ground_state": ["r²SCAN single point, 7 runs (12 atoms): from 13 s (128 k-points, light settings) to 31 s (432 k-points) on 4 vCPUs (AMD EPYC), summing to 2.6 min.", "r²SCAN single point, 3 runs (24 atoms, spin-polarised, light settings): from 15 s (4×4×4 k-mesh) to 29 s (64 k-points) on 16 vCPUs (AMD EPYC), summing to 63 s.", "r²SCAN relaxation (12 atoms, 225 k-points, 5 steps): 12 s on 16 vCPUs (AMD EPYC).", "r²SCAN single point with band energies (12 atoms, 225 k-points, bands at 98 k-points): 14 s on 16 vCPUs (AMD EPYC).", "Together these used 34 vCPU-minutes."]}}